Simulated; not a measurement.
{"material": "amorphous Sn₄₅Zn₃₄In₂₁ oxide", "family": "amorphous oxide semiconductors", "design": {"base": "Sn", "second": "Zn", "second_percent": 34, "third": "In", "third_percent": 21, "fourth": null, "fourth_percent": 0}, "nominal_atomic_percent": {"In": 8.22, "O": 60.86, "Sn": 17.61, "Zn": 13.31}, "method": "One cell of this glass, which learned potentials quenched from the melt and DFT then relaxed. One cell's values scatter about the glass's. Springs kept the hot anions from pairing. So fast a quench leaves more disorder than a real glass has, and the composition may really crystallise or unmix. VASP then calculated the cells in r²SCAN+rVV10 at one k-point, without spin. A cell counts as relaxed if no force is over 0.15 eV/Å. A learned potential proposes how the ions follow a strain or a field, and directions in which it slides are pinned. That can leave one cell's modulus a fifth too high. The moduli are Voigt's averages, an upper bound. Neighbours are counted within 1.32 times the cation's usual distance to its three nearest anions, and their means are over the cations. The mean bond length averages each kind of bond's median. The formation energy is from the elements' crystals and molecules, whose runs had their own cutoff and k-meshes, with no correction. The electrons' responses are plain r²SCAN's. The spectrum is of independent electrons on a finer mesh, with the empty bands raised by HSE06's shift. Tauc's line is fitted where α is 30,000 to 200,000 per cm, and no gap is given where it ends well below the cells' lowest transitions. The index is at 633 nm, from ε∞ in a finite field, with that spectrum's dispersion.", "check_against_measurements": {"summary": "Against measurements on dense films and bulk glasses of oxides and oxynitrides, this method's mean error, and its root-mean-square error in a change, were: density 1% low and 5% (45 cases); Young's modulus 18% low and 21% (29 cases); index 1% high and 3% (34 cases); dielectric constant κ 3% low and 37% (76 cases); Tauc gap 13% low and 23% (31 cases, and 1 with no value). Over amorphous materials of all sorts, they were 1% high and 2% for 50 bond lengths, and 1% high and 13% for 53 coordination numbers. No formation energy or thermal conductivity was compared.", "properties": {"density": {"bar": "met", "least_change_taken_as_resolved": "12%"}, "Young's modulus": {"bar": "missed, with an error in a change of 21% (23% among films), against a bar of 11% and 64% for predicting no change", "least_change_taken_as_resolved": "26%"}, "refractive index": {"bar": "missed, with an error in a change of 4.1% among films, against a bar of 3.5% and 19% for predicting no change", "least_change_taken_as_resolved": "7%"}, "dielectric constant κ": {"bar": "missed, with an error in a change of 37% (45% among films), against a bar of 15% and 90% for predicting no change", "least_change_taken_as_resolved": "57%"}, "mean bond length": {"bar": "missed, with an error in a change of 2.7% among films, against a bar of 2% and 22% for predicting no change", "least_change_taken_as_resolved": "4%"}, "mean coordination number": {"bar": "missed, with an error in a change of 13% (15% among films), against a bar of 10% and 69% for predicting no change", "least_change_taken_as_resolved": "17%"}}}, "atoms_in_the_cell": {"In": 8, "O": 59, "Sn": 17, "Zn": 13}, "density_g_per_cm3": 6.44, "youngs_modulus_gpa": 129.57, "mean_coordination": 5.395, "mean_bond_length_angstrom": 2.075, "formation_energy_ev_per_atom": -1.741, "bulk_modulus_gpa": 116.509, "shear_modulus_gpa": 49.279, "failures": [], "structure_from_the_learned_potential": {"cubic_cell_side_angstrom": 10.702, "positions_angstrom": {"In": [[4.466, 1.747, 5.298], [8.357, 6.948, 9.182], [5.959, 7.65, 2.091], [9.104, 7.83, 6.3], [8.816, 2.409, 6.758], [1.852, 3.74, 5.344], [8.14, 2.431, 10.129], [5.741, 9.654, 10.421]], "O": [[5.456, 8.213, 6.915], [1.428, 5.328, 6.848], [1.577, 1.168, 9.234], [3.122, 0.215, 3.952], [9.178, 1.207, 2.394], [9.819, 3.169, 0.502], [7.955, 4.151, 5.866], [9.25, 6.073, 7.379], [6.048, 0.966, 3.954], [3.836, 5.544, 9.369], [5.211, 0.939, 9.998], [8.928, 9.454, 3.465], [1.65, 5.375, 3.984], [5.507, 3.029, 6.719], [2.762, 7.584, 8.077], [7.044, 2.323, 1.241], [9.073, 3.956, 3.127], [3.944, 9.42, 9.415], [5.315, 7.225, 0.077], [7.48, 1.262, 8.143], [8.416, 1.52, 4.877], [6.89, 6.484, 5.389], [7.322, 8.884, 9.333], [10.226, 6.012, 9.83], [9.761, 8.547, 8.411], [3.586, 3.138, 3.918], [4.474, 5.569, 6.072], [5.813, 8.917, 3.945], [2.054, 10.076, 7.156], [4.282, 9.091, 1.483], [0.189, 3.047, 6.66], [4.813, 0.388, 6.946], [3.288, 8.444, 5.392], [1.54, 8.635, 10.142], [8.861, 0.392, 10.309], [1.389, 0.86, 1.184], [6.527, 5.919, 8.365], [9.955, 0.748, 7.632], [4.682, 4.35, 0.977], [7.771, 6.791, 2.694], [9.603, 6.574, 4.608], [9.037, 3.528, 8.566], [10.505, 6.07, 1.89], [6.443, 4.012, 3.634], [0.621, 0.376, 5.261], [0.511, 8.209, 6.059], [1.877, 3.477, 1.388], [1.379, 3.965, 9.413], [4.493, 6.52, 3.296], [6.773, 9.803, 1.551], [8.06, 9.559, 6.452], [6.135, 3.332, 9.489], [7.615, 5.69, 0.084], [9.699, 8.538, 1.031], [1.112, 8.249, 3.323], [2.745, 2.233, 6.472], [0.882, 2.615, 3.716], [4.164, 1.314, 1.782], [2.4, 6.533, 0.872]], "Sn": [[5.045, 7.393, 5.149], [2.449, 1.888, 2.647], [1.144, 1.215, 7.195], [3.891, 9.266, 7.35], [1.656, 9.464, 4.882], [7.99, 5.316, 4.117], [7.644, 2.407, 3.136], [3.341, 7.556, 10.098], [6.317, 4.925, 6.697], [9.738, 7.683, 2.882], [10.618, 4.749, 8.194], [0.838, 2.432, 10.62], [5.763, 5.262, 10.138], [5.551, 1.753, 8.256], [8.582, 10.192, 8.395], [4.869, 10.416, 2.833], [8.753, 10.242, 1.445]], "Zn": [[0.846, 6.479, 5.333], [3.212, 5.775, 7.52], [2.758, 4.706, 0.141], [2.147, 10.415, 10.455], [9.297, 5.04, 0.709], [0.361, 4.333, 2.744], [0.974, 8.544, 8.083], [7.534, 10.276, 4.746], [10.201, 1.212, 4.019], [4.689, 4.521, 2.979], [0.46, 7.266, 0.306], [2.472, 6.805, 2.816], [5.228, 2.442, 0.635]]}}, "structure_relaxed_by_dft": {"cubic_cell_side_angstrom": 10.684, "positions_angstrom": {"In": [[4.463, 1.749, 5.286], [8.35, 6.941, 9.181], [5.952, 7.627, 2.081], [9.077, 7.813, 6.279], [8.799, 2.402, 6.742], [1.86, 3.736, 5.336], [8.117, 2.426, 10.111], [5.729, 9.649, 10.402]], "O": [[5.445, 8.189, 6.92], [1.425, 5.324, 6.842], [1.593, 1.166, 9.219], [3.118, 0.208, 3.953], [9.172, 1.208, 2.382], [9.792, 3.157, 0.501], [7.953, 4.147, 5.849], [9.234, 6.064, 7.368], [6.038, 0.973, 3.938], [3.829, 5.53, 9.345], [5.174, 0.946, 9.974], [8.921, 9.439, 3.464], [1.669, 5.37, 3.981], [5.515, 3.028, 6.695], [2.755, 7.576, 8.063], [7.02, 2.309, 1.237], [9.059, 3.956, 3.098], [3.928, 9.415, 9.41], [5.309, 7.221, 0.069], [7.452, 1.253, 8.128], [8.399, 1.521, 4.864], [6.89, 6.49, 5.383], [7.305, 8.873, 9.322], [10.215, 5.996, 9.814], [9.74, 8.533, 8.401], [3.58, 3.126, 3.906], [4.47, 5.557, 6.049], [5.813, 8.905, 3.944], [2.048, 10.06, 7.15], [4.258, 9.062, 1.49], [0.193, 3.045, 6.642], [4.807, 0.384, 6.93], [3.286, 8.43, 5.377], [1.536, 8.622, 10.141], [8.853, 0.389, 10.29], [1.371, 0.835, 1.192], [6.531, 5.909, 8.356], [9.942, 0.753, 7.632], [4.671, 4.345, 0.976], [7.763, 6.789, 2.693], [9.598, 6.552, 4.597], [9.016, 3.517, 8.549], [10.496, 6.06, 1.889], [6.432, 4.015, 3.623], [0.629, 0.385, 5.256], [0.5, 8.201, 6.046], [1.876, 3.453, 1.381], [1.372, 3.946, 9.395], [4.488, 6.512, 3.288], [6.755, 9.799, 1.55], [8.042, 9.55, 6.442], [6.118, 3.334, 9.467], [7.594, 5.687, 0.106], [9.656, 8.508, 1.014], [1.108, 8.246, 3.307], [2.759, 2.241, 6.481], [0.882, 2.615, 3.719], [4.141, 1.293, 1.766], [2.405, 6.51, 0.872]], "Sn": [[5.038, 7.386, 5.14], [2.435, 1.87, 2.645], [1.15, 1.219, 7.187], [3.884, 9.256, 7.342], [1.65, 9.447, 4.879], [7.983, 5.31, 4.105], [7.631, 2.408, 3.126], [3.332, 7.542, 10.085], [6.318, 4.924, 6.683], [9.728, 7.672, 2.875], [10.597, 4.738, 8.177], [0.824, 2.411, 10.605], [5.749, 5.256, 10.124], [5.53, 1.761, 8.237], [8.565, 10.177, 8.379], [4.86, 10.394, 2.831], [8.738, 10.225, 1.442]], "Zn": [[0.849, 6.468, 5.327], [3.209, 5.765, 7.5], [2.745, 4.684, 0.13], [2.18, 10.399, 10.446], [9.276, 5.026, 0.727], [0.378, 4.325, 2.733], [0.964, 8.524, 8.084], [7.515, 10.263, 4.737], [10.183, 1.205, 4.013], [4.668, 4.514, 2.974], [0.466, 7.244, 0.309], [2.481, 6.8, 2.809], [5.198, 2.441, 0.635]]}}, "run_times": ["melt and quench on the learned potential PET-MAD-S 1.6 (with VASP's single points, to correct its pressure), 6 runs (97 to 100 atoms): 4,269 to 6,319 s each on 16 vCPUs (AMD EPYC).", "r²SCAN+rVV10 relaxation in VASP, 6 runs (97 to 100 atoms): 871 to 2,402 s each on 16 vCPUs (AMD EPYC, Intel Xeon).", "r²SCAN response to a field in VASP, 4 runs (97 to 100 atoms): 2,159 to 3,726 s each on 16 vCPUs (AMD EPYC, Intel Xeon).", "r²SCAN+rVV10 force constants in VASP, 4 runs (97 to 100 atoms): 1,504 to 2,343 s each on 16 vCPUs (AMD EPYC).", "r²SCAN+rVV10 elastic constants in VASP, 6 runs (97 to 100 atoms): 2,567 to 3,702 s each on 16 vCPUs (AMD EPYC, Intel Xeon).", "HSE06 levels in VASP, 4 runs (97 to 100 atoms): 329 to 409 s each on 16 vCPUs (AMD EPYC, Intel Xeon).", "r²SCAN optical spectrum in VASP, 4 runs (97 to 100 atoms): 1,424 to 2,276 s each on 16 vCPUs (AMD EPYC)."]}